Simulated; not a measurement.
{"formula": "Pb2MnO4", "space_group": "P-42_1c", "property": "relaxed structure and ground state", "method": {"name": "PBE", "program": "VASP 6.6.1", "in_general": "The crystal is relaxed with density functional theory in VASP, a plane-wave PAW code, using PBE, a GGA functional, with spin. DFT starts from a learned potential's guess (PET-MAD or PET-OMat) where that lies near the starting structure, and from the starting structure too where the guess goes far. A few collinear magnetic orders are tried wherever a moment survives, and the relaxation keeps the starting symmetry unless such an order lowers it. All this is at 0 K, for perfectly ordered crystals, without zero-point energy, spin–orbit coupling, a Hubbard U or long-range dispersion forces. VASP gives the energies, forces and stresses, and our own optimiser moves the atoms and the cell, with the stress corrected for the finite cutoff.", "caveats": ["Spin–orbit coupling, which is left out, may narrow this gap. In our tests on 186 insulators with lead, pooled over methods from PBE and r²SCAN to hybrids and G₀W₀, it took 0.3 eV off the gap in the median, and up to 1.4."]}, "values": {"volume_Å3_per_atom": 15.85, "density_g_per_cm3": 7.98, "formation_energy_eV_per_atom": -1.379, "band_gap_eV": 1.42, "least_direct_gap_eV": 1.46, "magnetic_order": "antiferromagnetic", "net_spin_moment_μB_per_formula_unit": 0.0, "largest_atomic_spin_moment_μB": 2.36}, "structure": {"cell": {"a": 13.062, "c": 5.203}, "sites": [["Pb", "8e", 0.0019, 0.3274, 0.2061], ["Pb", "8e", 0.0789, 0.1253, 0.7566], ["Mn", "8e", 0.1959, 0.7728, 0.7622], ["O", "8e", 0.0615, 0.7747, 0.8977], ["O", "8e", 0.087, 0.1867, 0.3414], ["O", "8e", 0.1454, 0.7218, 0.4373], ["O", "8e", 0.1755, 0.2582, 0.9266]], "relaxed_in": "PBE", "starting_structure": "a measured one from the Crystallography Open Database", "before_relaxation": {"space_group": "P-42_1c", "cell": {"a": 12.773, "c": 5.142}, "sites": [["Pb", "8e", 0.007, 0.3308, 0.2039], ["Pb", "8e", 0.0776, 0.1221, 0.7563], ["Mn", "8e", 0.1959, 0.7719, 0.7633], ["O", "8e", 0.055, 0.772, 0.928], ["O", "8e", 0.082, 0.186, 0.38], ["O", "8e", 0.138, 0.713, 0.445], ["O", "8e", 0.165, 0.251, 0.945]]}}, "measured": ["Measured at an unlisted temperature: a = 12.773 Å and c = 5.142 Å (Teichert and Müller-Buschbaum, Zeitschrift für anorganische und allgemeine Chemie, 1991; COD 2002499). The relaxed volume is 5.8% larger. In the measured cell, the relaxed fractional coordinates put every atom within 0.21 Å of its measured place. One Pb atom's 3 nearest O in the measured crystal lie at a mean of 2.22 Å, and in the relaxed one the same atoms lie at a mean of 2.33 Å. One Mn atom's 6 nearest O in the measured crystal lie at a mean of 1.97 Å, and in the relaxed one the same atoms lie at a mean of 1.93 Å. Either the calculation or the measurement may be at fault, since published coordinates are often much less sure than the cell."], "notes_on_the_results": {"notes": ["Relaxed Pb₂MnO₄: space group P-42_1c, 56 atoms in the primitive cell, 15.85 Å³ per atom, 7.98 g/cm³", "Neighbours: Pb1 has 4 O (3 at 2.24 to 2.36 and 1 at 2.84 Å) [PbO₃ trigonal pyramid; 2 more O at 3.26 to 3.34 Å]. Pb2 has 5 O (3 at 2.31 to 2.37 and 2 at 2.75 to 2.80 Å) [2 more O at 3.15 Å]. Mn has 6 O at 1.89 to 1.96 Å [MnO₆ octahedron, angles 80 to 100°]. O1 has 1 Mn at 1.89 Å and 3 Pb (1 at 2.24, 1 at 2.37 and 1 at 2.75 Å). O2 has 1 Mn at 1.91 Å and 2 Pb at 2.26 and 2.31 Å. O3 and O4 have 2 Mn at 1.93 to 1.96 Å (99 to 100° apart) and 2 Pb (1 at 2.32 to 2.36 and 1 at 2.80 to 2.84 Å). The shortest Mn–Mn distance is 2.96 Å, Pb–Mn 3.30 Å and Pb–Pb 3.65 Å.", "DFT ends in this structure both from the starting structure and from a learned potential's guess.", "Formation energy: −1.379 eV per atom, from fcc Pb (space group Fm-3m), α-Mn (space group I-43m, taken as ferrimagnetic, unlike the real metal) and O₂ molecules.", "Magnetism: antiferromagnetic, with no net moment. Spins are opposed in all of the Mn–Mn pairs at 2.96 Å. The spins form alternating (001) layers, 2.6 Å apart. The moments within atomic spheres, whose radii are about 0.4 of each atom's shortest bond and so grow with it, are Mn ±2.36 μB. A doubled cell would be over our limit of 80 atoms, so spins that are one cell apart were parallel in every start.", "This is the lowest state found from five collinear starts. On the structure relaxed from parallel spins, rougher runs with fewer k-points give the states these energies in meV per Mn, by the share of Mn–Mn pairs that are opposed: this order (all at 2.96 Å and all at 6.07 Å), −13.4; all at 2.96 Å and none at 6.07 Å, −10.3; none at 2.96 Å and all at 6.07 Å, −5.3; parallel, 0. With each relaxed and with the full k-points, this state lies 14.8 meV per Mn below parallel spins. The list leaves out the state without moments, which lies at +1424.", "Band gap (PBE): 1.42 eV, indirect, from Γ to a point near k = (0.06, 0.06, 0.37). The least direct gap is 1.46 eV, at a point near k = (0, 0, 0.33). Spin–orbit coupling, which is left out, may narrow this gap. In our tests on 186 insulators with lead, pooled over methods from PBE and r²SCAN to hybrids and G₀W₀, it took 0.3 eV off the gap in the median, and up to 1.4. Here k is in the reciprocal axes of the conventional cell."]}, "run_times": {"this_calculation": ["The learned potential PET-OMat, first guess at the structure, which DFT may not use (56 atoms): 12 s on 4 vCPUs (AMD EPYC).", "VASP, PBE single point, 9 runs (56 atoms): from 3.4 min (6 k-points, light settings) to 23 min (24 k-points, spin-polarised) on 32 vCPUs, summing to 1.7 h.", "The learned potential PET-OMat, finite-difference Hessian to precondition DFT's relaxation, 3 runs (56 atoms): 16 to 28 s each on 4 vCPUs (AMD EPYC), summing to 68 s.", "VASP, PBE relaxation, 3 runs (56 atoms, 6 k-points, spin-polarised): from 25 min (3 steps) to 63 min (7 steps) on 32 vCPUs, summing to 1.9 h.", "VASP, PBE single point with band energies (56 atoms, 24 k-points, bands at 89 k-points, spin-polarised): 5.6 h on 32 vCPUs (Intel Xeon).", "Together these used 294 vCPU-hours."]}}